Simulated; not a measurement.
{"material": "PdSb on AlGaN₂(000-1)", "family": "contacts to nitride semiconductors", "design": {"semiconductor": "AlGaN2", "face": "(000-1)", "contact": "PdSb"}, "name": "PdSb on AlGaN₂(000-1)", "semiconductor": "AlGaN2", "semiconductor_face": "(000-1)", "contact": "PdSb", "contact_structure": "relaxed from COD 1538673", "contact_space_group": "P6_3/mmc", "spin": "none, so any magnetic order is left out", "terminating_element": null, "segregated_element": null, "method": "Periodic cells of alternating semiconductor and contact, each with two interfaces and its own orientation of the contact, which takes the strain. The learned potential PET-MAD chose each cell's endings and arrangement. Our DFT code then relaxed all but the semiconductor's middle in r²SCAN (PAW, 480 eV). A barrier joins r²SCAN's Fermi level to the bulk's HSE06 band edges through the electrostatic potential in that middle, with spin–orbit coupling in the valence edge. It is the named face's, and the interface energy is the mean of that face's and the opposite one's. The interface energy is against the bulk semiconductor and the strained contact, whose strain energy is the learned potential's, at the chemical potentials given, which are in the middle of any range that is left free, and against the pure element for any added atoms. That with no reservoir has each cell at the potentials that favour it least, of those that the two crystals allow with the difference between the two mixed elements held as given. A relaxation has settled once its forces are under 0.12 eV/Å and the next step promises under 0.03 eV, or once they are under 0.35 eV/Å and two steps have gained under 0.03 eV.", "check_against_measurements": {"summary": "This method failed its comparison with measurements on such contacts. Against published electron barriers of 13 contacts on GaN and AlN, it was 1.16 eV off (root mean square), though studies of n-type and p-type layers differ by more than that among themselves. Within one study, the difference between two contacts was 1.00 eV off, which is worse than the 0.42 eV of predicting none. AlGaN₂, BN, most compounds and interface energies are unchecked. That comparison came before the search was made to favour stoichiometric faces, and a rerun of most of its cases was still worse than predicting none. The calculated gaps of GaN and AlN are 3.15 and 5.61 eV, against a measured 3.43 (Liu et al., MRS Proceedings) and 6.02 (Physical Review B 82, 075208, 2010). So these values are this method's, and aren't known to be a real contact's.", "properties": {}}, "notes": ["with one cell, the barrier is that of the arrangement found, and another search could give a different one", "across this face the ordered alloy is a stack of pure planes, and each face is tried with only three of its four endings, so which parent compound's layer the contact meets, and a surplus of up to a plane, needn't be a preference", "on this polar face the barrier is rough, as the potential's slope in the semiconductor's middle is followed in a straight line to the face", "every interface is clean and at 0 K; the search lets the outer 3 to 4 Å of each crystal mix, which for a reactive metal can take up most or all of the contact, as that may be only 11 Å thick", "the search is short and can miss the lowest arrangement, and the barriers have no image lowering or band bending", "the k-mesh is shifted to leave out the zone's centre, so states at a band's very edge aren't sampled; a negative barrier means that the Fermi level lies in the band, and its size is rough", "VASP supplied the band edges' small steps from the k-mesh to the true extrema, and the spin–orbit shift", "the two mixed elements' chemical potentials differ as the energies of formation of AlN and GaN do, or as nearly as the contact allows", "in choosing the cells, any more or less N than a stoichiometric face has was priced at whichever end of the semiconductor's range of chemical potentials favours it least", "AlGaN₂ is an ordered crystal, which stands for the alloy with equal parts", "the search could add or remove outer atoms, so the element that meets the contact needn't be the one that usually ends this face"], "electron_barrier_eV": 2.01, "hole_barrier_eV": 2.18, "hse06_band_gap_eV": 4.18, "interface_energy_J_per_m2": 2.13, "interface_energy_with_no_reservoir_J_per_m2": 2.3, "values_are": "means over the cells", "cells_without_a_result": 0, "barrier_standard_error_eV": 0.27, "barrier_standard_error_is": "from the 0.27 eV by which such a contact's cells usually scatter", "chemical_potentials_against_the_elements_eV": {"Al": -2.6, "Ga": -0.65, "N": -0.65, "Pd": -0.44, "Sb": -0.44}, "cells": [{"contact_face": "(0001)", "contact_strains_percent": [1.3, 1.3], "area_angstrom2": 60.0, "formula": "Al35Ga28N63Pd17Sb20", "electron_barrier_eV": 2.01, "hole_barrier_eV": 2.18, "interface_energy_J_per_m2": 2.13, "rough_electron_barrier_at_the_opposite_face_eV": 0.64, "k_mesh": [4, 4, 1], "largest_force_eV_per_angstrom": 0.097, "relaxation_settled": true, "thickest_mixed_layer_angstrom": 0.0, "contact_atoms": 37, "contact_atoms_over_3.6_angstrom_from_the_semiconductors": 26, "structure_from_the_learned_potential": {"lattice_angstrom": [[6.291, 5.448, 0.0], [-7.864, 2.724, 0.0], [1.13, 3.527, 36.578]], "species": ["Sb", "Sb", "Sb", "Sb", "Pd", "Pd", "Pd", "Pd", "Sb", "Sb", "Sb", "Sb", "Al", "Al", "Al", "Al", "N", "N", "N", "N", "N", "N", "N", "Al", "Al", "Al", "Ga", "Ga", "Ga", "Ga", "N", "Ga", "N", "Ga", "N", "N", "N", "N", "N", "Ga", "Al", "Al", "Al", "Al", "Al", "Al", "Al", "N", "N", "N", "N", "N", "N", "N", "Ga", "Ga", "Ga", "Ga", "Ga", "Ga", "Ga", "N", "N", "N", "N", "N", "N", "N", "Al", "Al", "Al", "Al", "Al", "Al", "Al", "N", "N", "N", "N", "N", "N", "N", "Ga", "Ga", "Ga", "Ga", "Ga", "Ga", "Ga", "N", "N", "N", "N", "N", "N", "N", "Al", "Al", "Al", "Al", "Al", "Al", "Al", "N", "N", "N", "N", "N", "N", "N", "Ga", "Ga", "Ga", "Ga", "Ga", "Ga", "Ga", "N", "N", "N", "N", "N", "N", "N", "Al", "Al", "Al", "Al", "Al", "Al", "Al", "N", "N", "N", "N", "N", "N", "N", "Sb", "Sb", "Sb", "Sb", "Pd", "Pd", "Pd", "Pd", "Pd", "Sb", "Sb", "Sb", "Sb", "Pd", "Pd", "Pd", "Pd", "Sb", "Sb", "Sb", "Sb", "Pd", "Pd", "Pd", "Pd"], "cartesian_positions_angstrom": [[-6.318, 1.783, -15.578], [-3.151, 4.528, -15.605], [-2.41, 0.462, -15.578], [0.731, 3.127, -15.595], [-0.062, 0.827, -14.108], [3.105, 3.615, -14.33], [-4.006, 2.306, -14.132], [-0.761, 4.976, -14.185], [-1.609, 2.721, -13.118], [-2.501, 6.628, -12.932], [-5.597, 4.239, -12.91], [1.703, 5.402, -12.905], [-1.571, 2.724, -10.454], [1.601, 2.675, -10.484], [-1.603, 8.116, -10.446], [3.09, 5.443, -10.49], [-3.152, 3.661, -9.958], [-1.594, 0.883, -9.967], [0.031, 3.62, -9.957], [3.147, 3.628, -9.92], [-6.352, 3.598, -9.866], [-1.51, 6.316, -9.879], [1.582, 6.426, -9.864], [-3.117, 5.492, -10.487], [0.077, 5.442, -10.45], [-4.748, 2.782, -10.445], [-1.579, 0.896, -7.927], [3.146, 3.631, -7.921], [-6.308, 3.623, -7.884], [0.012, 3.629, -7.925], [-3.141, 5.451, -7.292], [-1.553, 6.345, -7.89], [-4.715, 2.742, -7.275], [1.577, 6.375, -7.884], [0.015, 5.436, -7.277], [-1.574, 2.722, -7.319], [-0.016, -0.008, -7.278], [1.574, 2.723, -7.289], [3.146, 5.446, -7.291], [-3.15, 3.644, -7.924], [-4.714, 2.728, -5.361], [-3.145, 5.448, -5.372], [-1.571, 2.722, -5.382], [0.004, 5.444, -5.362], [-0.003, -0.002, -5.362], [1.574, 2.725, -5.37], [3.148, 5.448, -5.37], [-6.292, 3.632, -4.824], [3.147, 3.632, -4.825], [-3.14, 3.632, -4.826], [-1.572, 6.353, -4.824], [-1.573, 0.909, -4.826], [-0.001, 3.628, -4.826], [1.574, 6.356, -4.824], [-6.291, 3.632, -2.846], [3.145, 3.632, -2.846], [-3.145, 3.632, -2.846], [-1.573, 6.356, -2.846], [-1.573, 0.908, -2.846], [0.0, 3.632, -2.846], [1.573, 6.356, -2.846], [-4.718, 2.724, -2.178], [-3.145, 5.448, -2.178], [-1.573, 2.724, -2.178], [0.0, 5.448, -2.178], [0.0, 0.0, -2.178], [1.573, 2.724, -2.178], [3.145, 5.448, -2.178], [-4.718, 2.724, -0.286], [-3.145, 5.448, -0.286], [-1.573, 2.724, -0.286], [0.0, 5.448, -0.286], [0.0, 0.0, -0.286], [1.573, 2.724, -0.286], [3.145, 5.448, -0.286], [-6.291, 3.632, 0.286], [3.145, 3.632, 0.286], [-3.145, 3.632, 0.286], [-1.573, 6.356, 0.286], [-1.573, 0.908, 0.286], [0.0, 3.632, 0.286], [1.573, 6.356, 0.286], [-6.291, 3.632, 2.252], [3.145, 3.632, 2.252], [-3.145, 3.632, 2.252], [-1.573, 6.356, 2.252], [-1.573, 0.908, 2.252], [0.0, 3.632, 2.252], [1.573, 6.356, 2.252], [-4.718, 2.724, 2.919], [-3.145, 5.448, 2.919], [-1.573, 2.724, 2.919], [0.0, 5.448, 2.919], [0.0, 0.0, 2.919], [1.573, 2.724, 2.919], [3.145, 5.448, 2.919], [-4.716, 2.725, 4.809], [-3.145, 5.447, 4.807], [-1.573, 2.726, 4.812], [0.002, 5.45, 4.812], [-0.0, -0.001, 4.81], [1.576, 2.724, 4.81], [3.146, 5.449, 4.812], [-6.29, 3.629, 5.387], [3.15, 3.629, 5.392], [-3.148, 3.636, 5.401], [-1.578, 6.352, 5.392], [-1.572, 0.908, 5.385], [0.002, 3.631, 5.382], [1.574, 6.361, 5.392], [-6.286, 3.629, 7.34], [3.155, 3.632, 7.348], [-1.576, 6.347, 7.348], [-0.002, 3.634, 7.335], [-3.152, 3.638, 7.363], [-1.574, 0.905, 7.341], [1.574, 6.369, 7.353], [-1.577, 2.724, 8.0], [0.001, 5.45, 7.994], [1.579, 2.724, 7.999], [3.143, 5.444, 8.003], [-1.567, 8.164, 8.004], [-4.724, 2.74, 8.053], [-3.145, 5.45, 8.081], [1.546, 2.756, 9.871], [-1.53, 2.696, 9.883], [0.049, 5.421, 9.878], [3.144, 5.494, 9.894], [-0.03, 0.001, 9.881], [-4.738, 2.707, 9.954], [-3.136, 5.442, 9.978], [-1.572, 0.89, 10.425], [1.572, 6.36, 10.445], [-0.004, 3.634, 10.424], [3.127, 3.645, 10.502], [-1.529, 6.347, 10.493], [-6.33, 3.67, 10.49], [-3.134, 3.603, 10.531], [1.042, 1.239, 12.556], [-2.833, 3.135, 12.598], [2.819, 3.999, 12.588], [-1.037, 6.342, 12.57], [1.711, 6.369, 12.697], [-1.526, 0.622, 12.662], [-0.174, 3.693, 12.67], [-3.113, 5.592, 14.016], [-4.917, 3.329, 14.151], [1.833, 6.528, 15.399], [-1.095, 3.906, 15.345], [5.479, 5.434, 15.279], [-5.125, 5.29, 15.845], [-2.189, 1.759, 16.692], [-6.264, 2.909, 16.623], [1.087, 4.409, 16.822], [-2.675, 5.89, 16.773], [0.234, 2.128, 18.146], [-3.698, 3.567, 18.102], [3.488, 4.904, 18.216], [-0.436, 6.199, 18.249], [-2.078, 1.729, 19.507], [-5.971, 3.071, 19.515], [1.112, 4.363, 19.621], [-2.843, 5.757, 19.585]]}, "structure_relaxed_in_r2scan": {"lattice_angstrom": [[6.291, 5.448, 0.0], [-7.864, 2.724, 0.0], [1.117, 3.508, 36.533]], "species": ["Sb", "Sb", "Sb", "Sb", "Pd", "Pd", "Pd", "Pd", "Sb", "Sb", "Sb", "Sb", "Al", "Al", "Al", "Al", "N", "N", "N", "N", "N", "N", "N", "Al", "Al", "Al", "Ga", "Ga", "Ga", "Ga", "N", "Ga", "N", "Ga", "N", "N", "N", "N", "N", "Ga", "Al", "Al", "Al", "Al", "Al", "Al", "Al", "N", "N", "N", "N", "N", "N", "N", "Ga", "Ga", "Ga", "Ga", "Ga", "Ga", "Ga", "N", "N", "N", "N", "N", "N", "N", "Al", "Al", "Al", "Al", "Al", "Al", "Al", "N", "N", "N", "N", "N", "N", "N", "Ga", "Ga", "Ga", "Ga", "Ga", "Ga", "Ga", "N", "N", "N", "N", "N", "N", "N", "Al", "Al", "Al", "Al", "Al", "Al", "Al", "N", "N", "N", "N", "N", "N", "N", "Ga", "Ga", "Ga", "Ga", "Ga", "Ga", "Ga", "N", "N", "N", "N", "N", "N", "N", "Al", "Al", "Al", "Al", "Al", "Al", "Al", "N", "N", "N", "N", "N", "N", "N", "Sb", "Sb", "Sb", "Sb", "Pd", "Pd", "Pd", "Pd", "Pd", "Sb", "Sb", "Sb", "Sb", "Pd", "Pd", "Pd", "Pd", "Sb", "Sb", "Sb", "Sb", "Pd", "Pd", "Pd", "Pd"], "cartesian_positions_angstrom": [[-6.266, 1.802, -15.568], [-3.123, 4.574, -15.599], [-2.361, 0.464, -15.593], [0.775, 3.162, -15.611], [-0.044, 0.851, -14.157], [3.139, 3.658, -14.315], [-4.032, 2.369, -14.081], [-0.71, 5.007, -14.166], [-1.608, 2.736, -13.134], [-2.463, 6.66, -12.938], [-5.633, 4.292, -12.943], [1.702, 5.43, -12.915], [-1.573, 2.723, -10.481], [1.594, 2.678, -10.506], [-1.617, 8.105, -10.482], [3.09, 5.442, -10.501], [-3.156, 3.658, -9.95], [-1.598, 0.885, -9.951], [0.026, 3.618, -9.939], [3.143, 3.629, -9.912], [-6.358, 3.593, -9.879], [-1.512, 6.308, -9.878], [1.579, 6.427, -9.87], [-3.124, 5.49, -10.514], [0.075, 5.435, -10.487], [-4.75, 2.783, -10.484], [-1.582, 0.896, -7.948], [3.144, 3.629, -7.937], [-6.313, 3.618, -7.914], [0.011, 3.629, -7.945], [-3.143, 5.448, -7.283], [-1.553, 6.339, -7.915], [-4.719, 2.742, -7.268], [1.573, 6.379, -7.91], [0.016, 5.436, -7.267], [-1.575, 2.722, -7.307], [-0.019, -0.012, -7.271], [1.572, 2.717, -7.282], [3.142, 5.447, -7.282], [-3.153, 3.641, -7.949], [-4.717, 2.729, -5.37], [-3.145, 5.446, -5.379], [-1.574, 2.723, -5.389], [0.004, 5.443, -5.37], [-0.007, -0.003, -5.371], [1.572, 2.722, -5.378], [3.145, 5.447, -5.378], [-6.295, 3.631, -4.814], [3.145, 3.631, -4.817], [-3.142, 3.632, -4.816], [-1.572, 6.353, -4.814], [-1.576, 0.91, -4.816], [-0.002, 3.627, -4.816], [1.574, 6.357, -4.814], [-6.291, 3.632, -2.846], [3.145, 3.632, -2.846], [-3.145, 3.632, -2.846], [-1.573, 6.356, -2.846], [-1.573, 0.908, -2.846], [0.0, 3.632, -2.846], [1.573, 6.356, -2.846], [-4.718, 2.724, -2.178], [-3.145, 5.448, -2.178], [-1.573, 2.724, -2.178], [0.0, 5.448, -2.178], [0.0, 0.0, -2.178], [1.573, 2.724, -2.178], [3.145, 5.448, -2.178], [-4.718, 2.724, -0.286], [-3.145, 5.448, -0.286], [-1.573, 2.724, -0.286], [0.0, 5.448, -0.286], [0.0, 0.0, -0.286], [1.573, 2.724, -0.286], [3.145, 5.448, -0.286], [-6.291, 3.632, 0.286], [3.145, 3.632, 0.286], [-3.145, 3.632, 0.286], [-1.573, 6.356, 0.286], [-1.573, 0.908, 0.286], [0.0, 3.632, 0.286], [1.573, 6.356, 0.286], [-6.291, 3.632, 2.252], [3.145, 3.632, 2.252], [-3.145, 3.632, 2.252], [-1.573, 6.356, 2.252], [-1.573, 0.908, 2.252], [0.0, 3.632, 2.252], [1.573, 6.356, 2.252], [-4.718, 2.724, 2.919], [-3.145, 5.448, 2.919], [-1.573, 2.724, 2.919], [0.0, 5.448, 2.919], [0.0, 0.0, 2.919], [1.573, 2.724, 2.919], [3.145, 5.448, 2.919], [-4.716, 2.728, 4.815], [-3.145, 5.449, 4.812], [-1.573, 2.727, 4.819], [0.002, 5.452, 4.819], [-0.001, 0.001, 4.817], [1.575, 2.726, 4.816], [3.146, 5.452, 4.818], [-6.289, 3.633, 5.382], [3.152, 3.632, 5.387], [-3.148, 3.639, 5.396], [-1.578, 6.355, 5.386], [-1.571, 0.91, 5.381], [0.002, 3.634, 5.376], [1.575, 6.365, 5.386], [-6.284, 3.636, 7.344], [3.159, 3.637, 7.353], [-1.576, 6.351, 7.352], [-0.002, 3.638, 7.34], [-3.151, 3.643, 7.368], [-1.575, 0.909, 7.348], [1.577, 6.374, 7.359], [-1.576, 2.727, 7.991], [0.003, 5.454, 7.977], [1.58, 2.732, 7.986], [3.144, 5.448, 7.996], [-1.565, 8.169, 7.989], [-4.722, 2.745, 8.043], [-3.142, 5.452, 8.07], [1.548, 2.77, 9.867], [-1.533, 2.702, 9.889], [0.049, 5.429, 9.87], [3.145, 5.5, 9.903], [-0.029, 0.013, 9.875], [-4.743, 2.717, 9.958], [-3.133, 5.447, 9.983], [-1.569, 0.895, 10.406], [1.57, 6.368, 10.421], [-0.007, 3.646, 10.393], [3.136, 3.653, 10.49], [-1.521, 6.358, 10.468], [-6.335, 3.686, 10.473], [-3.135, 3.606, 10.526], [1.024, 1.309, 12.547], [-2.841, 3.143, 12.605], [2.871, 3.968, 12.606], [-1.026, 6.401, 12.548], [1.725, 6.314, 12.676], [-1.496, 0.558, 12.645], [-0.229, 3.752, 12.644], [-3.026, 5.582, 14.012], [-4.952, 3.295, 14.104], [1.852, 6.517, 15.378], [-1.117, 3.935, 15.375], [5.515, 5.381, 15.3], [-5.139, 5.279, 15.778], [-2.183, 1.744, 16.648], [-6.236, 2.901, 16.592], [1.097, 4.414, 16.781], [-2.75, 5.84, 16.808], [0.233, 2.112, 18.061], [-3.722, 3.539, 18.072], [3.493, 4.895, 18.107], [-0.441, 6.171, 18.163], [-2.061, 1.693, 19.462], [-5.981, 3.089, 19.51], [1.125, 4.318, 19.57], [-2.806, 5.766, 19.623]]}}], "notes_on_the_results": {"notes": ["the search could add or remove atoms at the chemical potentials given, as if from a reservoir, and the interface energy includes what that gained; had the two crystals been their only source, with pure elements left over or the alloy's proportions shifted, the same cells would give 2.30 J/m², or less if those elements reacted in turn"]}, "run_times": ["structure search with the learned potential PET-MAD (163 atoms): 564 s on 16 vCPUs (Intel Xeon).", "r²SCAN relaxation in our DFT code (163 atoms): 308 s on 16 vCPUs (Intel Xeon).", "r²SCAN single point in our DFT code (163 atoms): 744 s on 16 vCPUs (Intel Xeon)."]}